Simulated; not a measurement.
{"pair": "H–As", "atomic_numbers": [1, 33], "series": ["Short-range repulsion between H and another atom", "Short-range repulsion between As and another atom"], "about": "The energy of two neutral atoms as they're pushed together, over that of the separate atoms in the same method. It sets how an ion scatters and slows in plasma etching, sputtering and implantation. Each value is that of the lowest electronic state found with the nuclei at rest. A real collision can be too fast to stay in that state, and can eject electrons, and in a solid the neighbours change the last few eV.", "method": "All-electron calculations in PySCF, spin-unrestricted, with scalar relativity (spin-free X2C), Gaussian nuclei, density fitting and no spin–orbit coupling. The basis is Dyall's uncontracted all-electron triple-zeta one, to which we added even-tempered diffuse functions, and d and f functions in its gaps. It has no counterpoise correction. Of the functionals, r²SCAN is the main one, and only ωB97M-V has a term for dispersion.", "search": "At each distance r²SCAN searched the spins and the numbers of filled σ, π, δ and φ orbitals, in the like double-zeta basis, with real orbitals and the symmetry C2v. It moved one electron at a time, tried the neighbouring distances' configurations and orbitals, and tried opposite spins on the two atoms. The other methods ranked up to twelve of its configurations within 2 eV of its lowest, in that basis. Its own lowest few and each of theirs were then run in the triple-zeta basis, where each method gives its lowest. They all start from r²SCAN's orbitals, so they can miss a state that it puts higher or lacks, as where Hartree–Fock would part the two spins further, or slide into another of the same symmetry. No solution's stability was tested, so one may be a saddle point, and too high. For each free atom, up to eight within 2 eV were run in every method. A d-block atom was also run from every high-spin filling of its s and d orbitals, and of their hybrids. Under about 100 eV, Hartree–Fock then made a like search of its own for the pair, and gives the lower of its two results. MP2 and CCSD(T) weren't run on that search's states.", "correlated_methods": "CCSD(T) is unrestricted MP2 in the triple-zeta basis, plus the difference between CCSD(T) and MP2 in the double-zeta one, without its highest empty orbitals. For the pair it's the lowest over the configurations that are lowest in r²SCAN, ωB97M-V or MP2. A run with an amplitude over 0.6 has broken down, and isn't counted, for the pair or for an atom. CCSD(T) also needs the same Hartree–Fock determinant in both bases. So under 100 eV it isn't given where a jump in the difference between their MP2 correlation energies suggests otherwise, as at about 0.2% of points. MP2 and CCSD(T) correlate all 34 electrons.", "formulas": "ZBL, Kr–C and Molière aren't calculations of this pair. They're the general screened Coulomb formulas that simulators of sputtering and implantation use, with the last two on Firsov's screening length, as in SDTrimSP's manual (Mutzke et al., report IPP 2019-02).", "numerical_checks": "A sample of 89 pairs was searched again, about twice as widely. Atoms with open d shells are the hardest to search, and there is one such atom in 39 of those pairs, and two in 14. Of the sample's 1845 distances, the second search was over 0.05 eV lower at 5 (at worst by 0.08 eV, for Mg–La at 2.2 Å, or 4% of its energy of 2.11 eV), and the first at 4 (at worst by 0.12 eV, for Br–Zr at 2 Å, or 7.1% of its energy of -1.67 eV). At 24 test geometries of 12 pairs, a much finer grid, exact integrals on the same density, and dropping fewer nearly dependent functions each moved r²SCAN's repulsion by at most 0.004 eV, and at most 0.7%.", "lab_check": "This sort of pair hasn't been checked against measurements, which we have only for pairs of noble gases. Pairs of noble gases missed our check against 26 curves of 14 pairs, which were fitted to the scattering of fast beams between 1954 and 1974, and mostly come from one review (Leonas, Sov. Phys. Usp. 15, 266 (1973)). At the middles of those curves, from 0.4 to 78 eV, r²SCAN's closest approach is off by a mean 5.4% (the mark was 5%, the signed mean is +3.7% and the worst 13%), CCSD(T)'s by 5.4% and the ZBL formula's by 9.7%. In its changes between pairs, of a mean 0.61 Å, r²SCAN is off by 21% (the mark was a third), with the right sign in 219 of the 222 over 0.1 Å.", "free_atoms_in_r²SCAN": {"H": {"spin": 1, "highest_filled_level_eV": -8.03}, "As": {"spin": 3, "highest_filled_level_eV": -6.31}}, "energies_eV": [{"distance_Å": 0.05, "r²SCAN": 6442.9, "LDA": 6443.2, "PBE0": 6443.1, "ωB97M-V": 6443.2, "Hartree–Fock": 6444.0, "MP2": 6443.2, "CCSD(T)": 6442.9, "ZBL": 6639.3, "Kr–C": 6699.5, "Molière": 6372.8}, {"distance_Å": 0.07, "r²SCAN": 4043.1, "LDA": 4043.2, "PBE0": 4043.2, "ωB97M-V": 4043.2, "Hartree–Fock": 4044.0, "MP2": 4043.2, "CCSD(T)": 4042.9, "ZBL": 4196.8, "Kr–C": 4225.9, "Molière": 4020.9}, {"distance_Å": 0.1, "r²SCAN": 2376.3, "LDA": 2376.0, "PBE0": 2376.3, "ωB97M-V": 2376.2, "Hartree–Fock": 2377.1, "MP2": 2376.3, "CCSD(T)": 2376.0, "ZBL": 2483.5, "Kr–C": 2489.5, "Molière": 2375.7}, {"distance_Å": 0.125, "r²SCAN": 1662.7, "LDA": 1662.3, "PBE0": 1662.7, "ωB97M-V": 1662.7, "Hartree–Fock": 1663.5, "MP2": 1662.8, "CCSD(T)": 1662.4, "ZBL": 1745.4, "Kr–C": 1744.2, "Molière": 1667.8}, {"distance_Å": 0.15, "r²SCAN": 1215.4, "LDA": 1215.0, "PBE0": 1215.4, "ωB97M-V": 1215.4, "Hartree–Fock": 1216.2, "MP2": 1215.4, "CCSD(T)": 1215.1, "ZBL": 1286.9, "Kr–C": 1283.8, "Molière": 1229.3}, {"distance_Å": 0.2, "r²SCAN": 699.5, "LDA": 699.4, "PBE0": 699.6, "ωB97M-V": 699.5, "Hartree–Fock": 700.1, "MP2": 699.5, "CCSD(T)": 699.2, "ZBL": 767.3, "Kr–C": 766.4, "Molière": 736.4}, {"distance_Å": 0.25, "r²SCAN": 430.7, "LDA": 430.7, "PBE0": 430.8, "ωB97M-V": 430.7, "Hartree–Fock": 431.2, "MP2": 430.8, "CCSD(T)": 430.4, "ZBL": 495.4, "Kr–C": 498.0, "Molière": 482.0}, {"distance_Å": 0.3, "r²SCAN": 280.8, "LDA": 280.8, "PBE0": 281.0, "ωB97M-V": 280.8, "Hartree–Fock": 281.4, "MP2": 280.9, "CCSD(T)": 280.6, "ZBL": 337.1, "Kr–C": 341.9, "Molière": 335.3}, {"distance_Å": 0.35, "r²SCAN": 192.8, "LDA": 192.6, "PBE0": 192.9, "ωB97M-V": 192.8, "Hartree–Fock": 193.5, "MP2": 192.9, "CCSD(T)": 192.6, "ZBL": 238.3, "Kr–C": 244.0, "Molière": 243.9}, {"distance_Å": 0.4, "r²SCAN": 138.2, "LDA": 137.9, "PBE0": 138.3, "ωB97M-V": 138.2, "Hartree–Fock": 139.2, "MP2": 138.3, "CCSD(T)": 138.1, "ZBL": 173.5, "Kr–C": 179.2, "Molière": 183.5}, {"distance_Å": 0.45, "r²SCAN": 102.4, "LDA": 101.9, "PBE0": 102.5, "ωB97M-V": 102.4, "Hartree–Fock": 103.6, "MP2": 102.5, "CCSD(T)": 102.4, "ZBL": 129.3, "Kr–C": 134.6, "Molière": 141.6}, {"distance_Å": 0.5, "r²SCAN": 77.5, "LDA": 76.97, "PBE0": 77.7, "ωB97M-V": 77.59, "Hartree–Fock": 78.9, "MP2": 77.7, "CCSD(T)": 77.59, "ZBL": 98.35, "Kr–C": 102.9, "Molière": 111.5}, {"distance_Å": 0.6, "r²SCAN": 45.67, "LDA": 45.11, "PBE0": 45.92, "ωB97M-V": 45.8, "Hartree–Fock": 47.29, "MP2": 45.94, "CCSD(T)": 45.89, "ZBL": 59.63, "Kr–C": 62.89, "Molière": 72.14}, {"distance_Å": 0.7, "r²SCAN": 26.75, "LDA": 26.24, "PBE0": 27.0, "ωB97M-V": 26.87, "Hartree–Fock": 28.33, "MP2": 27.04, "CCSD(T)": 26.98, "ZBL": 37.99, "Kr–C": 40.21, "Molière": 48.59}, {"distance_Å": 0.8, "r²SCAN": 15.0, "LDA": 14.55, "PBE0": 15.22, "ωB97M-V": 15.08, "Hartree–Fock": 16.44, "MP2": 15.27, "CCSD(T)": 15.2, "ZBL": 25.13, "Kr–C": 26.64, "Molière": 33.61}, {"distance_Å": 0.9, "r²SCAN": 7.638, "LDA": 7.24, "PBE0": 7.836, "ωB97M-V": 7.702, "Hartree–Fock": 8.942, "MP2": 7.912, "CCSD(T)": 7.806, "ZBL": 17.12, "Kr–C": 18.16, "Molière": 23.7}, {"distance_Å": 1.0, "r²SCAN": 3.062, "LDA": 2.691, "PBE0": 3.234, "ωB97M-V": 3.109, "Hartree–Fock": 4.261, "MP2": 3.339, "CCSD(T)": 3.207, "ZBL": 11.93, "Kr–C": 12.67, "Molière": 16.94}, {"distance_Å": 1.1, "r²SCAN": 0.259, "LDA": -0.103, "PBE0": 0.409, "ωB97M-V": 0.296, "Hartree–Fock": 1.387, "MP2": 0.548, "CCSD(T)": 0.392, "ZBL": 8.478, "Kr–C": 9.011, "Molière": 12.24}, {"distance_Å": 1.2, "r²SCAN": -1.408, "LDA": -1.773, "PBE0": -1.276, "ωB97M-V": -1.374, "Hartree–Fock": -0.321, "MP2": -1.1, "CCSD(T)": -1.277, "ZBL": 6.12, "Kr–C": 6.509, "Molière": 8.926}, {"distance_Å": 1.3, "r²SCAN": -2.342, "LDA": -2.719, "PBE0": -2.225, "ωB97M-V": -2.308, "Hartree–Fock": -1.273, "MP2": -2.011, "CCSD(T)": -2.21, "ZBL": 4.478, "Kr–C": 4.762, "Molière": 6.554}], "closest_approach": {"about": "The turning point of a head-on collision with that energy in the centre-of-mass frame, by interpolating each method's energies.", "values": [{"energy_eV": 1, "distance_Å": {"r²SCAN": 1.068, "LDA": 1.054, "PBE0": 1.074, "ωB97M-V": 1.07, "Hartree–Fock": 1.118, "MP2": 1.08, "CCSD(T)": 1.074, "ZBL": 1.838, "Kr–C": 1.846, "Molière": 1.946}, "formulas'_errors_in_%_of_r²SCAN's_distance": {"ZBL": 72.1, "Kr–C": 72.9, "Molière": 82.2}, "of_the_methods_but_Hartree–Fock": {"spread_in_%_of_r²SCAN's_distance": 2.4, "against_ZBL": "all stop the atoms closer together"}}, {"energy_eV": 3, "distance_Å": {"r²SCAN": 1.002, "LDA": 0.991, "PBE0": 1.007, "ωB97M-V": 1.003, "Hartree–Fock": 1.038, "MP2": 1.01, "CCSD(T)": 1.006, "ZBL": 1.434, "Kr–C": 1.454, "Molière": 1.562}, "formulas'_errors_in_%_of_r²SCAN's_distance": {"ZBL": 43.2, "Kr–C": 45.2, "Molière": 55.9}, "of_the_methods_but_Hartree–Fock": {"spread_in_%_of_r²SCAN's_distance": 1.8, "against_ZBL": "all stop the atoms closer together"}}, {"energy_eV": 10, "distance_Å": {"r²SCAN": 0.862, "LDA": 0.856, "PBE0": 0.865, "ωB97M-V": 0.864, "Hartree–Fock": 0.883, "MP2": 0.866, "CCSD(T)": 0.865, "ZBL": 1.051, "Kr–C": 1.069, "Molière": 1.164}, "formulas'_errors_in_%_of_r²SCAN's_distance": {"ZBL": 21.9, "Kr–C": 23.9, "Molière": 34.9}, "of_the_methods_but_Hartree–Fock": {"spread_in_%_of_r²SCAN's_distance": 1.2, "against_ZBL": "all stop the atoms closer together"}}, {"energy_eV": 30, "distance_Å": {"r²SCAN": 0.679, "LDA": 0.676, "PBE0": 0.681, "ωB97M-V": 0.68, "Hartree–Fock": 0.689, "MP2": 0.681, "CCSD(T)": 0.68, "ZBL": 0.756, "Kr–C": 0.77, "Molière": 0.832}, "formulas'_errors_in_%_of_r²SCAN's_distance": {"ZBL": 11.4, "Kr–C": 13.5, "Molière": 22.5}, "of_the_methods_but_Hartree–Fock": {"spread_in_%_of_r²SCAN's_distance": 0.7, "against_ZBL": "all stop the atoms closer together"}}, {"energy_eV": 100, "distance_Å": {"r²SCAN": 0.4541, "LDA": 0.4533, "PBE0": 0.4544, "ωB97M-V": 0.4542, "Hartree–Fock": 0.4562, "MP2": 0.4544, "CCSD(T)": 0.4541, "ZBL": 0.4969, "Kr–C": 0.506, "Molière": 0.524}, "formulas'_errors_in_%_of_r²SCAN's_distance": {"ZBL": 9.4, "Kr–C": 11.3, "Molière": 15.4}, "of_the_methods_but_Hartree–Fock": {"spread_in_%_of_r²SCAN's_distance": 0.2, "against_ZBL": "all stop the atoms closer together"}}, {"energy_eV": 300, "distance_Å": {"r²SCAN": 0.2918, "LDA": 0.2918, "PBE0": 0.2919, "ωB97M-V": 0.2918, "Hartree–Fock": 0.2921, "MP2": 0.2919, "CCSD(T)": 0.2917, "ZBL": 0.3163, "Kr–C": 0.3188, "Molière": 0.3168}, "formulas'_errors_in_%_of_r²SCAN's_distance": {"ZBL": 8.4, "Kr–C": 9.2, "Molière": 8.6}, "of_the_methods_but_Hartree–Fock": {"spread_in_%_of_r²SCAN's_distance": 0.1, "against_ZBL": "all stop the atoms closer together"}}, {"energy_eV": 1000, "distance_Å": {"r²SCAN": 0.1667, "LDA": 0.1667, "PBE0": 0.1667, "ωB97M-V": 0.1667, "Hartree–Fock": 0.1668, "MP2": 0.1667, "CCSD(T)": 0.1667, "ZBL": 0.1732, "Kr–C": 0.1729, "Molière": 0.1689}, "formulas'_errors_in_%_of_r²SCAN's_distance": {"ZBL": 3.9, "Kr–C": 3.7, "Molière": 1.3}, "of_the_methods_but_Hartree–Fock": {"spread_in_%_of_r²SCAN's_distance": 0.0, "against_ZBL": "all stop the atoms closer together"}}, {"energy_eV": 3000, "distance_Å": {"r²SCAN": 0.0858, "LDA": 0.0858, "PBE0": 0.0858, "ωB97M-V": 0.0858, "Hartree–Fock": 0.0858, "MP2": 0.0858, "CCSD(T)": 0.0858, "ZBL": 0.0882, "Kr–C": 0.0885, "Molière": 0.0857}, "formulas'_errors_in_%_of_r²SCAN's_distance": {"ZBL": 2.8, "Kr–C": 3.1, "Molière": -0.1}, "of_the_methods_but_Hartree–Fock": {"spread_in_%_of_r²SCAN's_distance": 0.0, "against_ZBL": "all stop the atoms closer together"}}]}, "momentum_transfer_cross_section": {"about": "The classical scattering integral of 1 − cos θ over the impact area, at that energy in the centre-of-mass frame, by our own quadrature. A calculated curve counts only where it's positive, so the pair's attraction is left out. The nuclear stopping is the energy that the moving atom loses to one at rest, integrated over the impact area, and so is that area times half its loss in a head-on collision. It's for the elements' mean masses, and leaves out electronic stopping.", "values": [{"energy_eV": 100, "area_Å²": {"r²SCAN": 0.883, "LDA": 0.878, "PBE0": 0.885, "ωB97M-V": 0.884, "Hartree–Fock": 0.897, "MP2": 0.885, "CCSD(T)": 0.884, "ZBL": 1.04, "Kr–C": 1.08, "Molière": 1.21}, "formulas'_errors_in_%_of_r²SCAN's_area": {"ZBL": 17.7, "Kr–C": 22.2, "Molière": 37.1}, "nuclear_stopping": {"H on As": {"energy_in_the_laboratory_eV": 101, "eV_Å²": {"r²SCAN": 2.34, "ZBL": 2.76}}, "As on H": {"energy_in_the_laboratory_eV": 7533, "eV_Å²": {"r²SCAN": 174.0, "ZBL": 205.0}}}}, {"energy_eV": 300, "area_Å²": {"r²SCAN": 0.382, "LDA": 0.381, "PBE0": 0.382, "ωB97M-V": 0.382, "Hartree–Fock": 0.383, "MP2": 0.382, "CCSD(T)": 0.382, "ZBL": 0.45, "Kr–C": 0.463, "Molière": 0.477}, "formulas'_errors_in_%_of_r²SCAN's_area": {"ZBL": 18.0, "Kr–C": 21.2, "Molière": 25.0}, "nuclear_stopping": {"H on As": {"energy_in_the_laboratory_eV": 304, "eV_Å²": {"r²SCAN": 3.04, "ZBL": 3.59}}, "As on H": {"energy_in_the_laboratory_eV": 22598, "eV_Å²": {"r²SCAN": 226.0, "ZBL": 267.0}}}}, {"energy_eV": 1000, "area_Å²": {"r²SCAN": 0.135, "LDA": 0.135, "PBE0": 0.135, "ωB97M-V": 0.135, "Hartree–Fock": 0.135, "MP2": 0.135, "CCSD(T)": 0.135, "ZBL": 0.152, "Kr–C": 0.153, "Molière": 0.148}, "formulas'_errors_in_%_of_r²SCAN's_area": {"ZBL": 12.0, "Kr–C": 12.7, "Molière": 9.4}, "nuclear_stopping": {"H on As": {"energy_in_the_laboratory_eV": 1013, "eV_Å²": {"r²SCAN": 3.59, "ZBL": 4.03}}, "As on H": {"energy_in_the_laboratory_eV": 75327, "eV_Å²": {"r²SCAN": 267.0, "ZBL": 299.0}}}}, {"energy_eV": 3000, "area_Å²": {"r²SCAN": 0.0427, "LDA": 0.0427, "PBE0": 0.0427, "ωB97M-V": 0.0427, "Hartree–Fock": 0.0427, "MP2": 0.0427, "CCSD(T)": 0.0426, "ZBL": 0.0457, "Kr–C": 0.0458, "Molière": 0.0435}, "formulas'_errors_in_%_of_r²SCAN's_area": {"ZBL": 7.2, "Kr–C": 7.4, "Molière": 2.0}, "nuclear_stopping": {"H on As": {"energy_in_the_laboratory_eV": 3040, "eV_Å²": {"r²SCAN": 3.4, "ZBL": 3.64}}, "As on H": {"energy_in_the_laboratory_eV": 225981, "eV_Å²": {"r²SCAN": 253.0, "ZBL": 271.0}}}}]}, "electronic_states": {"about": "In r²SCAN. The screening is the energy as a share of the bare nuclei's repulsion. The spin is the excess of electrons with one spin over those with the other, or 2S. Where S² is well over S(S + 1), the determinant mixes several spin states, and its spin needn't be the true ground state's. Other methods' spins are given where their lowest configuration's differs. A dipole is positive if the second atom's end is. The next configuration's energy is over the lowest's, and is given only where one that was run lies within 1 eV. It has to differ in its numbers of σ, π, δ or φ electrons, or of doubly filled orbitals.", "values": [{"distance_Å": 0.05, "screening": 0.678, "electrons": "16 σ, 14 π, 4 δ", "spin": 2, "S²": 2.01, "highest_filled_level_eV": -6.22, "dipole_D": -0.35, "next_configuration_eV": 0.37, "starts_tried": 9}, {"distance_Å": 0.07, "screening": 0.596, "electrons": "16 σ, 14 π, 4 δ", "spin": 2, "S²": 2.01, "highest_filled_level_eV": -6.18, "dipole_D": -0.38, "next_configuration_eV": 0.35, "starts_tried": 10}, {"distance_Å": 0.1, "screening": 0.5, "electrons": "16 σ, 14 π, 4 δ", "spin": 2, "S²": 2.01, "highest_filled_level_eV": -6.16, "dipole_D": -0.32, "next_configuration_eV": 0.36, "starts_tried": 10}, {"distance_Å": 0.125, "screening": 0.437, "electrons": "16 σ, 14 π, 4 δ", "spin": 2, "S²": 2.01, "highest_filled_level_eV": -6.2, "dipole_D": -0.29, "next_configuration_eV": 0.44, "starts_tried": 10}, {"distance_Å": 0.15, "screening": 0.384, "electrons": "16 σ, 14 π, 4 δ", "spin": 2, "S²": 2.01, "highest_filled_level_eV": -6.26, "dipole_D": -0.3, "next_configuration_eV": 0.57, "starts_tried": 10}, {"distance_Å": 0.2, "screening": 0.294, "electrons": "16 σ, 14 π, 4 δ", "spin": 2, "S²": 2.01, "highest_filled_level_eV": -6.36, "dipole_D": -0.37, "next_configuration_eV": 0.77, "starts_tried": 10}, {"distance_Å": 0.25, "screening": 0.227, "electrons": "16 σ, 14 π, 4 δ", "spin": 2, "S²": 2.01, "highest_filled_level_eV": -6.4, "dipole_D": -0.45, "next_configuration_eV": 0.85, "starts_tried": 10}, {"distance_Å": 0.3, "screening": 0.177, "electrons": "16 σ, 14 π, 4 δ", "spin": 2, "S²": 2.01, "highest_filled_level_eV": -6.41, "dipole_D": -0.52, "next_configuration_eV": 0.88, "starts_tried": 10}, {"distance_Å": 0.35, "screening": 0.142, "electrons": "16 σ, 14 π, 4 δ", "spin": 2, "S²": 2.01, "highest_filled_level_eV": -6.44, "dipole_D": -0.61, "next_configuration_eV": 0.93, "starts_tried": 10}, {"distance_Å": 0.4, "screening": 0.116, "electrons": "16 σ, 14 π, 4 δ", "spin": 2, "S²": 2.01, "highest_filled_level_eV": -6.49, "dipole_D": -0.72, "starts_tried": 10}, {"distance_Å": 0.45, "screening": 0.0969, "electrons": "16 σ, 14 π, 4 δ", "spin": 2, "S²": 2.01, "highest_filled_level_eV": -6.59, "dipole_D": -0.84, "starts_tried": 10}, {"distance_Å": 0.5, "screening": 0.0815, "electrons": "16 σ, 14 π, 4 δ", "spin": 2, "S²": 2.01, "highest_filled_level_eV": -6.71, "dipole_D": -0.97, "starts_tried": 10}, {"distance_Å": 0.6, "screening": 0.0577, "electrons": "16 σ, 14 π, 4 δ", "spin": 2, "S²": 2.01, "highest_filled_level_eV": -6.88, "dipole_D": -1.16, "starts_tried": 10}, {"distance_Å": 0.7, "screening": 0.0394, "electrons": "16 σ, 14 π, 4 δ", "spin": 2, "S²": 2.01, "highest_filled_level_eV": -6.65, "dipole_D": -1.21, "starts_tried": 10}, {"distance_Å": 0.8, "screening": 0.0252, "electrons": "16 σ, 14 π, 4 δ", "spin": 2, "S²": 2.01, "highest_filled_level_eV": -6.5, "dipole_D": -1.17, "starts_tried": 10}, {"distance_Å": 0.9, "screening": 0.0145, "electrons": "16 σ, 14 π, 4 δ", "spin": 2, "S²": 2.01, "highest_filled_level_eV": -6.4, "dipole_D": -1.08, "starts_tried": 8}, {"distance_Å": 1.0, "screening": 0.00644, "electrons": "16 σ, 14 π, 4 δ", "spin": 2, "S²": 2.01, "highest_filled_level_eV": -6.33, "dipole_D": -0.96, "starts_tried": 8}, {"distance_Å": 1.1, "screening": 0.000599, "electrons": "16 σ, 14 π, 4 δ", "spin": 2, "S²": 2.01, "highest_filled_level_eV": -6.28, "dipole_D": -0.82, "starts_tried": 8}, {"distance_Å": 1.2, "screening": -0.00355, "electrons": "16 σ, 14 π, 4 δ", "spin": 2, "S²": 2.01, "highest_filled_level_eV": -6.25, "dipole_D": -0.67, "starts_tried": 8}, {"distance_Å": 1.3, "screening": -0.00641, "electrons": "16 σ, 14 π, 4 δ", "spin": 2, "S²": 2.01, "highest_filled_level_eV": -6.23, "dipole_D": -0.51, "starts_tried": 8}]}, "convergence_with_the_basis": [{"distance_Å": 0.1, "r²SCAN_eV": {"double_zeta": 2377.4, "triple_zeta": 2376.3, "quadruple_zeta": 2376.1}, "triple_over_quadruple_in_%": 0.0}, {"distance_Å": 0.3, "r²SCAN_eV": {"double_zeta": 281.4, "triple_zeta": 280.8, "quadruple_zeta": 280.7}, "triple_over_quadruple_in_%": 0.1}, {"distance_Å": 0.7, "r²SCAN_eV": {"double_zeta": 26.81, "triple_zeta": 26.75, "quadruple_zeta": 26.69}, "triple_over_quadruple_in_%": 0.2}, {"distance_Å": 1.0, "r²SCAN_eV": {"double_zeta": 3.123, "triple_zeta": 3.062, "quadruple_zeta": 3.049}, "triple_over_quadruple_in_%": 0.4}], "against_VASP": {"about": "How close VASP's PAW files can come. These are other runs than those above: r²SCAN without spin and with Fermi smearing of 0.3 eV, for the pair and its atoms, so that both codes treat spin and occupations alike. The values are free energies. VASP had its PBE-made files, a cubic box of 11 Å and the stated cutoff. Its error is against PySCF with all electrons, and includes those of its frozen cores, its overlapping spheres, its cutoff and its box, and that of PySCF's basis. The box's reached 3.5% in tests with Cs, at 3 eV. VASP's error is given as a percentage only where the all-electron repulsion is over 3 eV. A null is a run that didn't converge or finish, as VASP's may not where its spheres overlap far.", "values": [{"distance_Å": 0.35, "all_electrons_eV": 191.4, "VASP_eV": {"H and As at 400 eV": 121.2, "H and As_d at 400 eV": 251.0, "H_h_GW and As_sv_GW at 900 eV": 302.7}, "error_in_%": {"H and As at 400 eV": -36.7, "H and As_d at 400 eV": 31.1, "H_h_GW and As_sv_GW at 900 eV": 58.1}}, {"distance_Å": 0.4, "all_electrons_eV": 136.9, "VASP_eV": {"H and As at 400 eV": 95.2, "H and As_d at 400 eV": 185.8, "H_h_GW and As_sv_GW at 900 eV": 214.1}, "error_in_%": {"H and As at 400 eV": -30.4, "H and As_d at 400 eV": 35.7, "H_h_GW and As_sv_GW at 900 eV": 56.4}}, {"distance_Å": 0.45, "all_electrons_eV": 101.1, "VASP_eV": {"H and As at 400 eV": 75.15, "H and As_d at 400 eV": 138.3, "H_h_GW and As_sv_GW at 900 eV": 152.2}, "error_in_%": {"H and As at 400 eV": -25.6, "H and As_d at 400 eV": 36.8, "H_h_GW and As_sv_GW at 900 eV": 50.6}}, {"distance_Å": 0.5, "all_electrons_eV": 76.2, "VASP_eV": {"H and As at 400 eV": 59.4, "H and As_d at 400 eV": 103.1, "H_h_GW and As_sv_GW at 900 eV": 108.6}, "error_in_%": {"H and As at 400 eV": -22.1, "H and As_d at 400 eV": 35.3, "H_h_GW and As_sv_GW at 900 eV": 42.6}}, {"distance_Å": 0.6, "all_electrons_eV": 44.38, "VASP_eV": {"H and As at 400 eV": 36.79, "H and As_d at 400 eV": 56.9, "H_h_GW and As_sv_GW at 900 eV": 55.75}, "error_in_%": {"H and As at 400 eV": -17.1, "H and As_d at 400 eV": 28.2, "H_h_GW and As_sv_GW at 900 eV": 25.6}}, {"distance_Å": 0.7, "all_electrons_eV": 25.45, "VASP_eV": {"H and As at 400 eV": 22.07, "H and As_d at 400 eV": 30.38, "H_h_GW and As_sv_GW at 900 eV": 28.71}, "error_in_%": {"H and As at 400 eV": -13.3, "H and As_d at 400 eV": 19.3, "H_h_GW and As_sv_GW at 900 eV": 12.8}}, {"distance_Å": 0.8, "all_electrons_eV": 13.68, "VASP_eV": {"H and As at 400 eV": 12.34, "H and As_d at 400 eV": 15.15, "H_h_GW and As_sv_GW at 900 eV": 14.39}, "error_in_%": {"H and As at 400 eV": -9.8, "H and As_d at 400 eV": 10.7, "H_h_GW and As_sv_GW at 900 eV": 5.2}}, {"distance_Å": 0.9, "all_electrons_eV": 6.311, "VASP_eV": {"H and As at 400 eV": 5.903, "H and As_d at 400 eV": 6.508, "H_h_GW and As_sv_GW at 900 eV": 6.407}, "error_in_%": {"H and As at 400 eV": -6.5, "H and As_d at 400 eV": 3.1, "H_h_GW and As_sv_GW at 900 eV": 1.5}}, {"distance_Å": 1.0, "all_electrons_eV": 1.724, "VASP_eV": {"H and As at 400 eV": 1.679, "H and As_d at 400 eV": 1.624, "H_h_GW and As_sv_GW at 900 eV": 1.734}}, {"distance_Å": 1.1, "all_electrons_eV": -1.087, "VASP_eV": {"H and As at 400 eV": -1.035, "H and As_d at 400 eV": -1.169, "H_h_GW and As_sv_GW at 900 eV": -1.076}}, {"distance_Å": 1.2, "all_electrons_eV": -2.761, "VASP_eV": {"H and As at 400 eV": -2.709, "H and As_d at 400 eV": -2.784, "H_h_GW and As_sv_GW at 900 eV": -2.749}}, {"distance_Å": 1.3, "all_electrons_eV": -3.701, "VASP_eV": {"H and As at 400 eV": -3.671, "H and As_d at 400 eV": -3.695, "H_h_GW and As_sv_GW at 900 eV": -3.692}}, {"distance_Å": 1.4, "all_electrons_eV": -4.167, "VASP_eV": {"H and As at 400 eV": -4.154, "H and As_d at 400 eV": -4.154, "H_h_GW and As_sv_GW at 900 eV": -4.158}}]}, "run_times": ["a free atom's levels in PySCF, in r²SCAN and then Hartree–Fock, to choose its frozen core, 2 runs (1 atoms): 2 to 3 s each on 16 vCPUs (AMD EPYC, Intel Xeon).", "all-electron runs of a free atom in PySCF: a search of its configurations in r²SCAN, and then LDA, PBE0, ωB97M-V, Hartree–Fock, MP2 and CCSD(T), 2 runs (1 atoms): 9 to 79 s each on 16 vCPUs (AMD EPYC).", "all-electron runs of the pair at each distance in PySCF: a search of its configurations in r²SCAN, and then LDA, PBE0, ωB97M-V, Hartree–Fock, MP2 and CCSD(T) (2 atoms): 2,003 s on 16 vCPUs (Intel Xeon).", "a search of the pair's configurations, in all-electron Hartree–Fock in PySCF (2 atoms): 70 s on 16 vCPUs (Intel Xeon).", "all-electron r²SCAN single points without spin in PySCF, of the pair and its atoms (2 atoms): 18 s on 16 vCPUs (AMD EPYC)."]}